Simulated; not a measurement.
{"formula": "Y6Ru5In", "space_group": "Cmmm", "property": "electric field gradients and quadrupole couplings", "method": {"name": "r²SCAN", "program": "dft", "known_error": "In our tests on 74 crystals, 83 quadrupole couplings of various elements lay typically 10% from the measured ones, and within 25% four times in five, though small ones can be far off."}, "notes": ["The gradients are for atoms at rest. Vzz is the tensor's principal value of largest size. A coupling is the size of eQVzz/h, for the isotope's tabulated quadrupole moment Q (Stone, IAEA, INDC(NDS)-0833, 2021). A site's number counts its element's sites in the structure's order.", "Spin–orbit coupling is left out, which can move the gradients at and beside In. In our tests it moved some heavy elements' by next to nothing, and Bi's in Bi₂Se₃ by over half."], "caution": "Some of these results are doubtful; see the notes after them.", "values": {"sites": {"Y1": {"Vzz_1e21_V_per_m2": -1.98, "asymmetry": 0.45}, "Y2": {"Vzz_1e21_V_per_m2": 1.03, "asymmetry": 0.39}, "Ru1": {"Vzz_1e21_V_per_m2": 4.5, "asymmetry": 0.86, "isotope": "101Ru", "quadrupole_coupling_size_MHz": 50.1, "highest_NQR_line_MHz": 13.6}, "Ru2": {"Vzz_1e21_V_per_m2": 1.08, "asymmetry": 0.01, "isotope": "101Ru", "quadrupole_coupling_size_MHz": 12.0, "highest_NQR_line_MHz": 3.61}, "Ru3": {"Vzz_1e21_V_per_m2": -2.12, "asymmetry": 0.13, "isotope": "101Ru", "quadrupole_coupling_size_MHz": 23.6, "highest_NQR_line_MHz": 7.05}, "In": {"Vzz_1e21_V_per_m2": 1.34, "asymmetry": 0.81, "Vzz_axis": "along c", "isotope": "115In", "quadrupole_coupling_size_MHz": 25.0, "highest_NQR_line_MHz": 3.94}}}, "structure": {"cell": {"a": 4.867, "b": 14.614, "c": 6.929}, "sites": [["Y", "4k", 0, 0, 0.232], ["Y", "8n", 0, 0.3269, 0.244], ["Ru", "2b", 0.5, 0, 0], ["Ru", "4i", 0, 0.1665, 0], ["Ru", "4j", 0, 0.163, 0.5], ["In", "2c", 0.5, 0, 0.5]], "relaxed_in": "r²SCAN", "starting_structure": "a calculated one from the Alexandria database"}, "ground_state": {"method": "r²SCAN", "program": "dft", "energy_above_hull_meV_per_atom": 31, "magnetic_order": "none"}, "notes_on_the_results": {"notes": ["At In, a coarser mesh of k-points changes the gradient by 15%.", "By Löwdin's projections, In's p orbital along the axis of Vzz holds 0.80 electrons, and the two across it 0.82 each on average. These counts move charge from anions to cations, so they compare only between sites with like neighbours, and to about 0.03 electron. In our tests an imbalance of under 0.2 electron followed the gradient poorly.", "At Y1, Y2, Ru1, Ru2 and Ru3, a coarser mesh of k-points may change the gradient by up to a quarter, or by 0.04 × 10²¹ V/m² where it is small.", "Where the asymmetry is near 1, Vzz's sign and axis say little."]}, "run_times": {"this_property": ["r²SCAN single point with electric field gradients, 2 runs (12 atoms): 11 s (360 k-points) and 19 s (750 k-points) on 16 vCPUs (AMD EPYC).", "r²SCAN single point (12 atoms, 360 k-points): 18 s on 16 vCPUs (AMD EPYC).", "Together these used 13 vCPU-minutes."]}}